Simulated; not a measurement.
{"formula": "SrLa2Al2O7", "space_group": "I4/mmm", "property": "electronic permittivity and Born charges", "method": {"name": "HSE06 perturbation theory, with the ions held, on the structure from r²SCAN", "program": "dft", "known_error": "In our tests of HSE06 on 19 crystals without moments, the electronic permittivity was typically 2% from the measured one, and at worst 35% too low."}, "notes": ["The indices and the reflectance, at normal incidence, hold well below the gap and above the vibrations, and the polarisability is by Clausius and Mossotti's relation. A single permittivity is a mean over directions, and the single index and the reflectance follow from the mean electronic permittivity. The principal indices are listed lowest first, and the birefringence is their spread.", "Tensors have x along a and y in the plane of a and b, and a Born tensor is that of the atom at its site's listed position, with a row for each direction of the field. An element's sites are numbered in the structure's order.", "The structure's stability wasn't tested in HSE06.", "The remaining notes are on the crystal's structure and ground state.", "The gap in r²SCAN is typically 20 to 30% too narrow, by our tests."], "values": {"electronic_permittivity": 3.89, "refractive_index": 1.97, "principal_refractive_indices": [1.97, 1.97, 1.974], "birefringence": 0.004, "reflectance_below_the_gap": 0.107, "electronic_polarisability_Å3_per_formula_unit": 17.0, "electronic_permittivity_tensor": [[3.88, 0, 0], [0, 3.88, 0], [0, 0, 3.9]], "born_charges_e": [{"site": "Sr", "mean": 2.77, "tensor": [[2.6, 0, 0], [0, 2.6, 0], [0, 0, 3.12]]}, {"site": "La", "mean": 3.88, "tensor": [[3.95, 0, 0], [0, 3.95, 0], [0, 0, 3.74]]}, {"site": "Al", "mean": 3.07, "tensor": [[2.99, 0, 0], [0, 2.99, 0], [0, 0, 3.22]]}, {"site": "O1", "mean": -2.33, "tensor": [[-1.95, 0, 0], [0, -1.95, 0], [0, 0, -3.07]]}, {"site": "O2", "mean": -2.5, "tensor": [[-2.48, 0, 0], [0, -2.48, 0], [0, 0, -2.56]]}, {"site": "O3", "mean": -2.33, "tensor": [[-2.45, 0, 0], [0, -2.33, 0], [0, 0, -2.21]]}]}, "structure": {"cell": {"a": 3.751, "c": 20.582}, "sites": [["Sr", "2a", 0, 0, 0], ["La", "4e", 0, 0, 0.1801], ["Al", "4e", 0, 0, 0.4107], ["O", "2b", 0, 0, 0.5], ["O", "4e", 0, 0, 0.2992], ["O", "8g", 0, 0.5, 0.099]], "relaxed_in": "r²SCAN", "starting_structure": "a calculated one from the Materials Project"}, "ground_state": {"method": "r²SCAN", "program": "dft", "energy_above_hull_meV_per_atom": 8, "magnetic_order": "none"}, "run_times": {"this_property": ["HSE06 single point (12 atoms, 25 k-points): 5 s on 16 vCPUs (AMD EPYC).", "HSE06 DFPT permittivity and Born charges with their ground state (12 atoms, 25 k-points, further k-points of its own for the field's response): 32 s on 16 vCPUs (Intel Xeon).", "Together these used 9.9 vCPU-minutes."]}}